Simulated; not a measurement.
{"formula": "Sr2NiAgN", "space_group": "P4/mmm", "property": "plasma frequency and Fermi velocity", "method": {"name": "r²SCAN", "program": "The DFT code and BoltzTraP2 26.3.1", "known_error": "In our tests on 28 metals, its plasma frequencies missed the measured ones by 13% in the median and were mostly too high, most of all in the magnets Fe and FeSn, at 1.7 and 2.6 times the measured."}, "notes": ["BoltzTraP2 interpolated the bands from 469 irreducible k-points. The sums over the Fermi surface are at 300 K, without spin–orbit coupling. The plasma frequency is Drude's, unscreened. All electrons are taken to have one mean free path λ, which isn't calculated. Correlations that make electrons heavier are left out.", "These are the figures of the magnetic order that is given, and can change much with that order."], "caution": "The crystal's structure or ground state is in some doubt; see the notes after the results.", "structure": {"cell": {"a": 5.411, "c": 3.602}, "sites": [["Sr", "2e", 0, 0.5, 0.5], ["Ni", "1a", 0, 0, 0], ["Ag", "1c", 0.5, 0.5, 0], ["N", "1b", 0, 0, 0.5]], "relaxed_in": "r²SCAN", "starting_structure": "a calculated one from the Alexandria database"}, "values": {"plasma_frequency_eV": 3.59, "rms_fermi_velocity_1e5_m_per_s": 4.68, "resistivity_times_mean_free_path_1e-16_ohm_m2": 19.5, "lowest_plasma_frequency_eV": 2.75, "highest_plasma_frequency_eV": 4.84, "resistivity_times_mean_free_path_along_best_axis_1e-16_ohm_m2": 11.1, "resistivity_times_mean_free_path_along_worst_axis_1e-16_ohm_m2": 31.2, "spin_polarisation_of_current_percent": -28}, "ground_state": {"method": "r²SCAN", "program": "dft", "energy_above_hull_meV_per_atom": 47, "magnetic_order": "ferromagnetic", "kind_of_order_is_decided_in_this_method": false}, "notes_on_the_results": {"notes": ["The plasma frequency is 2.75 eV in the ab plane and 4.84 along c, with a root mean square of 3.59.", "The resistivity times λ is 31.2 × 10⁻¹⁶ Ω m² in the ab plane and 11.1 along c, with a harmonic mean of 19.5.", "The mean plasma frequency is 2.15 eV for the majority spin and 2.87 eV for the minority spin, which add in squares. In these sums the two spins have 0.25 and 0.23 states per eV and atom, with root-mean-square velocities of 3.89 and 5.39 × 10⁵ m/s. With one relaxation time, the current's spin polarisation is 28%, in favour of the minority spin.", "The remaining notes are on the crystal's structure and ground state.", "The magnetic order is undecided, since the lowest states are too close to rank with confidence. DFT often gives a metal weak moments that the real one lacks, so this one's may not be real."]}, "run_times": {"this_property": ["r²SCAN single point with band energies (5 atoms, 896 k-points, bands at 80 k-points, spin-polarised): 23 s on 4 vCPUs (AMD EPYC).", "r²SCAN single point with band energies, 4 runs (5 atoms, 896 k-points, spin-polarised): from 10 s (bands at 195 k-points) to 19 s (bands at 320 k-points) on 16 vCPUs (AMD EPYC), summing to 57 s.", "BoltzTraP2, band interpolation and Boltzmann transport, 3 runs (5 atoms, 9 bands): from 5 s (80 irreducible k-points) to 7 s (469 irreducible k-points) on 4 vCPUs (Intel Xeon), summing to 18 s.", "Together these used 18 vCPU-minutes."]}}